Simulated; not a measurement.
{"step": "cyclo[C(CH2CH3)CH2CH2CH2CH2]* → cyclo[C(CH2CH3)CH2CH2CH2CH]* + H*", "face": "Ir(100)", "about": "Part of a network of reactions for the thermal atomic layer deposition of Ir on itself. The slab was cut from the crystal at rev-vdW-DF2's lattice (a = 3.859 Å), and is 7.7 Å thick, with its lowest 60% of atoms held. In rev-vdW-DF2 its surface energy is 22% above that of the lowest face that was tried, (111). In rev-vdW-DF2's tests of this slab with Cl, CO and an adatom, a finer k-mesh than the energies' moved an energy of adsorption by up to 0.009 eV (0.5%), a wider cell (where the site was the same) by 0.02 eV (0.9%), and more held layers by 0.06 eV (3.3%), where the percentages are of those energies' mean size. This face is as it was cut. A real clean Ir(100) takes on a denser, nearly hexagonal top layer, which many adsorbates undo, and which wasn't calculated.", "method": "Plane-wave PAW DFT in our DFT code. rev-vdW-DF2 made the structures and vibrations, from starts that learned potentials proposed, and r²SCAN+rVV10, optB88-vdW and RPBE are single points on those structures. optB88-vdW is close kin to rev-vdW-DF2, so their agreement shows little, and RPBE has no dispersion, so it binds large fragments too weakly. A star marks what is adsorbed. Each fragment is alone in its cell on a clean face, where a film that grows is crowded and rough. Energies are electronic, with no zero-point energy unless they say so. The slab is Ir80, with its lowest 48 atoms held, in a cell of 1.19 nm² by 25 Å, with a dipole correction. Its k-mesh is 2×2 shifted for structures and 3×3 shifted for energies, which are extrapolated from a Gaussian smearing of 0.2 eV. Each energy had a search for lower electronic states. rev-vdW-DF2's also tested for a magnet, and the other methods have spin only where it found one. Wavenumbers are with the slab held still, so by the reduced mass the stretch of a bond to one of its atoms is too low, by up to about half where that atom is much the lighter. Reactants and products are each at their lowest found, and apart, from runs that aren't among those timed here. Atoms count as bonded within 1.22 times the sum of their covalent radii plus 0.1 Å, and hollows of different stacking aren't told apart.", "search": "The learned potential PET-MAD began 18 scans and 40 guesses with the bonds half made, and refined the lowest, which it also tried at 24 other places. Another learned potential climbed from 32 copies of the lowest tops. DFT tried 3 of the lowest paths, and a lower one may exist. Moves between sites and conformers are taken to be faster than the step. One calculator jumped between all these structures, which is the likely cause of any warning on its trajectory's energy.", "known_errors": ["Against 15 barriers of small molecules on Ru, Rh, Ir and NiAl, derived from measurements (three are those of functionals that match molecular beams, one of them RPBE), the mean absolute error was 0.41 eV (46% of the mean size) in rev-vdW-DF2, 0.50 (55%) in r²SCAN+rVV10, 0.35 (39%) in optB88-vdW and 0.16 (18%) in RPBE. On average rev-vdW-DF2 put the 7 from the gas 0.56 eV (77%) too low, the 5 splittings on the surface 0.29 eV (31%) too low and the 3 recombinations 0.28 eV (22%) too high. In rev-vdW-DF2, 29 differences between them of over 0.2 eV (0.87 on average) were 58% off, and 86% had the right sign. So rev-vdW-DF2 missed our pass mark (0.2 eV and 25%, with differences under 50% off and 85% right in sign). RPBE met it. Trends between faces are barely tested. No measured case had a halogen, a precursor or a large ligand, or was on Mo or a silicide.", "A random 162 steps were searched again on PET-MAD alone, about three times as hard and from another seed. In rev-vdW-DF2 its top was over 0.1 eV lower (about 14% of a typical barrier) in 24, and that much higher in 11. Only 10 of the lower ones were converged saddles that lead to the products, and those were at most 0.5 eV lower.", "As a test of the program alone, VASP made r²SCAN+rVV10 single points on the same structures for 1099 steps of smaller fragments without spin. Its barriers differed from our DFT code's by a mean 0.004 eV (0.6% of their mean size), and by at most 0.03."], "outcome": "The top is a saddle that was converged on DFT's forces, with a negative curvature along its mode. DFT relaxations from its two sides gave the structures before and after it. Those could stop at 0.05 eV/Å, so either may be a shelf and no true minimum.", "top_above_the_reactants_eV": {"rev-vdW-DF2": 0.2, "r²SCAN+rVV10": 0.17, "optB88-vdW": 0.26, "RPBE": 0.25, "range": "0.09 eV, 41% of their mean size (0.09 eV without RPBE)"}, "reaction_energy_eV": {"rev-vdW-DF2": -0.77, "r²SCAN+rVV10": -0.87, "optB88-vdW": -0.7, "RPBE": -0.67, "range": "0.20 eV, 27% of their mean size (0.17 eV without RPBE)", "signs": "agree"}, "rates": {"about": "By transition-state theory, at kT/h over the highest in free energy of the top and the two sides, with no tunnelling, diffusion or count of equivalent paths. Where two fragments meet, a constant is per site, and is to be multiplied by both coverages. The adsorbate's atoms vibrate harmonically on a rigid slab, with imaginary modes and those under 50 cm⁻¹ raised to that, which understates the entropy of what is loosely bound.", "°C": [200, 300, 400], "forward": {"rev-vdW-DF2_zero_point_change_to_the_top_eV": -0.08, "rev-vdW-DF2_prefactor_over_the_top_at_300_°C_per_s": "5.2e+12", "log10_rate_constant_per_s": {"rev-vdW-DF2": [11.4, 11.7, 11.9], "r²SCAN+rVV10": [11.7, 11.9, 12.1], "optB88-vdW": [10.7, 11.1, 11.4], "RPBE": [10.8, 11.2, 11.5], "range": [1.0, 0.8, 0.7], "range_without_RPBE": [1.0, 0.8, 0.7]}}, "backward": {"rev-vdW-DF2_zero_point_change_to_the_top_eV": 0.03, "rev-vdW-DF2_prefactor_over_the_top_at_300_°C_per_s": "1.2e+13", "log10_rate_constant_per_s": {"rev-vdW-DF2": [2.4, 4.3, 5.7], "r²SCAN+rVV10": [1.7, 3.7, 5.2], "optB88-vdW": [2.5, 4.4, 5.7], "RPBE": [3.0, 4.8, 6.0], "range": [1.3, 1.1, 0.8], "range_without_RPBE": [0.8, 0.7, 0.5]}}}, "in_rev-vdW-DF2": {"apart": {"cyclo[C(CH2CH3)CH2CH2CH2CH2]*": "H to 1 Ir; C to 1 Ir", "cyclo[C(CH2CH3)CH2CH2CH2CH]*": "C to 1 Ir (×2)", "H*": "H to 2 Ir"}, "along_the_path": {"before": {"eV_against_the_top_on_the_structures_mesh": -0.18, "parting_C9–H10_Å": 1.16, "bonded": "C to 1 Ir; H to 1 Ir"}, "top": {"eV_against_the_top_on_the_structures_mesh": 0.0, "parting_C9–H10_Å": 1.46, "bonded": "C to 1 Ir (×2); H to 1 Ir"}, "after": {"eV_against_the_top_on_the_structures_mesh": -0.61, "parting_C9–H10_Å": 2.44, "bonded": "C to 1 Ir (×2); H to 2 Ir"}}, "at_the_top": {"bonds_to_the_slab_Å": {"C8–Ir(s)": [2.15], "C9–Ir(s)": [2.34], "H10–Ir(s)": [1.7]}, "own_bonds_Å": {"C1–C5": 1.52, "C5–C8": 1.55, "C8–C9": 1.52, "C9–C12": 1.56, "C12–C15": 1.55, "C8–C18": 1.53, "C15–C18": 1.53}, "bader_charge_e": 0.02, "bader_charges_e": {"C1": 0.01, "C5": 0.04, "C8": -0.08, "C9": -0.12, "C12": 0.03, "C15": 0.04, "C18": 0.02}, "work_function_eV": {"clean": 5.81, "with_it": 4.73}, "d_band_centre_of_the_bonded_atoms_when_clean_eV": -2.02, "largest_move_of_a_slab_atom_Å": 0.09, "wavenumbers_cm-1": "809i 51 69 87 124 134 170 199 227 262 283 330 452 454 589 614 687 745 772 800 856 877 891 922 974 992 1010 1026 1048 1051 1116 1138 1161 1179 1224 1233 1245 1274 1282 1290 1334 1347 1390 1408 1429 1433 1442 1782 2439 2792 2815 2876 2942 2947 2973 2983 2998 3004 3011 3030", "structure_Å": "C1 0.00 0.00 3.26; H2 -0.25 -0.79 3.99; H3 -0.58 -0.20 2.34; H4 -0.36 0.96 3.67; C5 1.49 0.06 2.96; H6 1.73 1.00 2.42; H7 2.04 0.14 3.93; C8 2.09 -1.12 2.17; C9 3.61 -1.09 2.29; H10 4.17 -2.07 1.36; H11 4.02 -0.09 2.43; C12 4.02 -2.06 3.44; H13 4.71 -2.85 3.10; H14 4.55 -1.50 4.22; C15 2.69 -2.67 3.94; H16 2.32 -2.12 4.82; H17 2.79 -3.73 4.23; C18 1.71 -2.48 2.78; H19 1.91 -3.32 2.04; H20 0.65 -2.57 3.04; Ir(s) 1.64 -0.98 0.08; Ir(s) 4.38 -0.96 0.08"}}, "run_times": ["a search for a fragment's poses with the learned potential PET-MAD (100 atoms): 1,547 s on 16 vCPUs (Intel Xeon).", "a search for a step's saddles with the learned potential PET-MAD (100 atoms): 1,114 s on 16 vCPUs (Intel Xeon).", "rev-vdW-DF2 search for a saddle and its ends in our DFT code, with the learned potential PET-MAD choosing the steps (100 atoms): 2,275 s on 16 vCPUs (Intel Xeon).", "rev-vdW-DF2 relaxation of a slab in our DFT code (80 atoms): 58 s on 16 vCPUs (Intel Xeon).", "rev-vdW-DF2 single point on a slab in our DFT code, with a search for lower electronic states, 3 runs (80 to 100 atoms): 29 to 641 s each on 16 vCPUs (AMD EPYC).", "r²SCAN+rVV10 single point on a slab in our DFT code, with a search for lower electronic states, 2 runs (80 to 100 atoms): 193 to 323 s each on 16 vCPUs (AMD EPYC, Intel Xeon).", "optB88-vdW single point on a slab in our DFT code, with a search for lower electronic states, 2 runs (80 to 100 atoms): 49 to 100 s each on 16 vCPUs (AMD EPYC).", "RPBE single point on a slab in our DFT code, with a search for lower electronic states, 2 runs (80 to 100 atoms): 56 to 99 s each on 16 vCPUs (AMD EPYC).", "searches for saddles and their ends with a learned potential, and not DFT (100 atoms): 18 s on one shared H100.", "rev-vdW-DF2 force constants of an adsorbate by finite differences in our DFT code, 4 runs (100 atoms): 656 to 1,553 s each on 16 vCPUs (AMD EPYC, Intel Xeon)."]}